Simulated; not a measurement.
{"formula": "FeGaO3", "space_group": "Pna2_1", "property": "magnetic ground state among collinear orders", "method": {"name": "r²SCAN+U (U = 2.5 eV on Fe)", "program": "dft", "known_error": "On oxides and halides with a U in our tests, it told rightly whether a magnet has a net moment or is an antiferromagnet in 158 of 184, missed measured ordered moments by 0.3 μB on average, and gave an order to 10 of 11 that really have none. Its competing phases and elements may have used one too. Put on one zero, their energies agreed within 0.13 meV per atom in nine of ten, but about one magnetic run in fifty ended in another state."}, "notes": ["The moments are spins alone, and a site's is that within a sphere whose radius is about 0.4 of its atom's shortest bond.", "A label such as Fe1 counts that element's sites, in the structure's order.", "In our tests on oxides, the gap in r²SCAN with a U missed measured ones by 0.5 eV on average, and was about as often too wide as too narrow."], "caution": "Some of these results are doubtful; see the notes after them.", "structure": {"cell": {"a": 5.088, "b": 8.731, "c": 9.418}, "sites": [["Fe", "4a", 0.1717, 0.0318, 0], ["Fe", "4a", 0.1859, 0.3476, 0.2134], ["Ga", "4a", 0.1733, 0.3472, 0.7957], ["Ga", "4a", 0.1835, 0.6612, 0.9887], ["O", "4a", 0.0124, 0.1693, 0.8563], ["O", "4a", 0.0143, 0.4885, 0.3647], ["O", "4a", 0.0184, 0.8219, 0.872], ["O", "4a", 0.1544, 0.3376, 0.5986], ["O", "4a", 0.159, 0.6685, 0.6239], ["O", "4a", 0.1591, 0.0004, 0.5948]], "relaxed_in": "r²SCAN+U (U = 2.5 eV on Fe)", "starting_structure": "a calculated one from the Materials Project"}, "values": {"magnetic_order": "ferrimagnetic", "kind_of_order_is_decided_in_this_method": true, "net_moment_μB_per_formula_unit": 0.0, "site_moments_μB": {"Fe1": 3.85, "Fe2": -3.88, "O1": 0.08, "O3": -0.07, "O4": 0.06, "O5": -0.07}, "list_of_orders": [{"order": "the ground state's order (spins opposed in none of the Fe2–Fe2 pairs at 3.09 Å, all of the Fe1–Fe2 pairs at 3.20 Å, all at 3.36 Å and all at 4.66 Å)", "energy_meV_per_magnetic_atom": -155}, {"order": "spins opposed in none of the Fe2–Fe2 pairs at 3.09 Å, half of the Fe1–Fe2 pairs at 3.20 Å, all at 3.36 Å and half at 4.66 Å", "energy_meV_per_magnetic_atom": -150}, {"order": "spins opposed in none of the Fe2–Fe2 pairs at 3.09 Å, none of the Fe1–Fe2 pairs at 3.20 Å, all at 3.36 Å and none at 4.66 Å", "energy_meV_per_magnetic_atom": -146}, {"order": "parallel spins", "energy_meV_per_magnetic_atom": 0}]}, "measured": ["Measured: saturation moment per atom 0.09 μB (orthorhombic Pc2_1n, ceramic, 5 K, vibrating sample magnetometry)."], "ground_state": {"method": "r²SCAN+U", "program": "dft", "energy_above_hull_meV_per_atom": 10}, "notes_on_the_results": {"notes": ["By their coarse meshes of k-points, the list's energies can be several meV off.", "Its opposed Fe moments are equal, as in an antiferromagnet, and it counts as ferrimagnetic only because no symmetry relates their sites. Spins are parallel out to 3.06 Å, and opposed in all of the Fe1–Fe2 pairs at 3.22 Å and in all at 3.36 Å. The pairs that O bridges at over 140° are Fe–O–Fe at 4.64 Å (167°), all opposed.", "This is the lowest state found from 48 collinear starts. The list's distances and energies, per Fe, are from rougher runs with fewer k-points, on the structure relaxed from parallel spins. With the two compared states relaxed and with the full k-points, this state lies 163 meV per Fe below parallel spins. The list leaves out further states, from −132 up."]}}